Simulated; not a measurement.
{"material": "Ge/Si₀.₆₈₇₅Ge₀.₂₈₁₂₅Sn₀.₀₃₁₂₅ on Si₀.₂₅Ge₀.₇₅(110)", "family": "junctions of silicon, germanium and tin", "design": {"substrate": "Si0.25Ge0.75", "face": "110", "first": "Ge", "second": "Si0.6875Ge0.28125Sn0.03125"}, "junction": "Ge/Si₀.₆₈₇₅Ge₀.₂₈₁₂₅Sn₀.₀₃₁₂₅ on Si₀.₂₅Ge₀.₇₅(110)", "substrate": "Si0.25Ge0.75", "face": "110", "method": "VASP. Each layer is strained to the substrate's lattice and relaxed in r²SCAN+rVV10. Its band edges are HSE06's, plus the shift that spin–orbit coupling gives the valence edge in r²SCAN. A superlattice of the two, relaxed in r²SCAN, lines them up. An alloy's conduction edge is the centre of its lowest unfolded valley. Its valence edge comes from the centre of its cell's three top levels, split again by the standard three-band formula, with its parents' calculated splitting under this strain and the cell's own strength of spin–orbit coupling.", "check_against_measurements": {"summary": "Against 19 measured junctions on (001), the barrier for holes missed by 0.10 eV on average, which passed narrowly. Most were measured by only one laboratory each, 17 have pure silicon as one side, and only three differ in tin, by up to 10%. The four barriers for electrons all join silicon to alloys with at most 35% germanium, so those in germanium-rich or tin alloys are unchecked, as are junctions of germanium with its tin alloys, the (110) face and the gaps.", "properties": {"barrier for holes": {"bar": "met", "least_change_taken_as_resolved": "0.2 eV"}, "barrier for electrons": {"bar": "missed, with only four measured junctions against the six needed, though those were 0.05 eV off on average", "least_change_taken_as_resolved": "0.2 eV"}}}, "limits": "The atoms are at rest and the interfaces abrupt. Each layer is taken as coherent and uniform, whether or not it could be grown so. This method's gaps are mostly too small, by up to about 0.3 eV in cubic III–V compounds, 0.5 in cubic II–VI ones and 0.9 in ZnO, so it can close a narrow gap that is really open. Against the centre of the top levels in cells of 256 atoms, in r²SCAN without spin–orbit coupling, an alloy's valence edge was mostly within 0.04 eV, but up to 0.12 too low in alloys of very unlike anions, whose highest, partly localised level lay up to 0.18 above it. The small cell also mixes the valleys, so the conduction edge can lie 0.3 eV above the cell's lowest level, and is then uncertain by about 0.1.", "definition": "A barrier is the step in energy that a carrier meets in passing from the first layer into the second, as the mean of the superlattice's two interfaces. For electrons it is the second layer's conduction edge less the first's, and for holes the first layer's valence edge less the second's.", "barriers_eV": {"HSE06": {"electrons": -0.224, "holes": 0.444}, "HSE06 with spin–orbit coupling": {"electrons": -0.224, "holes": 0.515}}, "alignment_as_calculated": "of type II, with electrons in the second layer and holes in the first, whose edges lie 0.42 eV apart", "first_layer": {"material": "Ge", "cell": "four atoms", "unstrained_a_by_Vegards_law_A": 5.65, "mean_strain_in_plane_percent": -0.96, "strain_along_growth_axis_percent": 0.44, "mean_tensile_stress_in_plane_GPa": -1.8, "mean_bond_lengths_A": {"Ge–Ge": 2.435}, "band_gap_eV": {"HSE06": 0.739, "HSE06 with spin–orbit coupling": 0.646}, "HSE06_valleys_above_conduction_edge_eV": {"L": [0.16, 0.16, -0.0, -0.0], "Δ": [0.27, 0.27, 0.18], "Γ": [0.26], "X": [0.47, 0.47, 0.29]}, "r2SCAN_splitting_of_top_two_valence_bands_eV": 0.071, "structure_before_relaxing": {"cell_A": [[3.957, 0.0, 0.0], [0.0, 5.596, 0.0], [0.0, 0.0, 4.018]], "symbols": ["Ge", "Ge", "Ge", "Ge"], "positions_A": [[0.0, 0.0, 1.005], [0.0, 1.399, 3.014], [1.978, 2.798, 3.014], [1.978, 4.197, 1.005]]}, "structure_after_relaxing": {"cell_A": [[3.957, 0.0, 0.0], [0.0, 5.596, 0.0], [0.0, 0.0, 4.013]], "symbols": ["Ge", "Ge", "Ge", "Ge"], "positions_A": [[0.0, 0.005, 1.003], [-0.0, 1.394, 3.01], [1.978, 2.803, 3.01], [1.978, 4.192, 1.003]]}}, "second_layer": {"material": "Si0.6875Ge0.28125Sn0.03125", "cell": "one special quasirandom structure of 32 atoms", "unstrained_a_by_Vegards_law_A": 5.528, "mean_strain_in_plane_percent": 1.23, "strain_along_growth_axis_percent": -0.74, "mean_tensile_stress_in_plane_GPa": 2.7, "mean_bond_lengths_A": {"Ge–Ge": 2.453, "Ge–Sn": 2.583, "Si–Ge": 2.416, "Si–Si": 2.376, "Si–Sn": 2.54}, "band_gap_eV": {"HSE06": 0.959, "HSE06 with spin–orbit coupling": 0.937}, "HSE06_valleys_above_conduction_edge_eV": {"Δ": [0.0, 0.0, 0.02], "X": [0.1, 0.11, 0.06], "L": [0.45, 0.42, 0.64, 0.65], "Γ": [1.58]}, "splitting_of_top_two_valence_bands_from_its_parents_under_this_strain_eV": 0.124, "small_cells_own_highest_level_above_the_valence_edge_eV": 0.018, "structure_before_relaxing": {"cell_A": [[7.914, 0.0, 0.0], [0.0, 11.192, 0.0], [0.0, 0.0, 7.761]], "symbols": ["Ge", "Ge", "Ge", "Si", "Si", "Si", "Si", "Ge", "Si", "Si", "Si", "Si", "Si", "Si", "Si", "Si", "Ge", "Si", "Si", "Si", "Ge", "Ge", "Si", "Ge", "Si", "Ge", "Si", "Si", "Si", "Si", "Si", "Sn"], "positions_A": [[0.0, 0.0, 0.97], [0.0, 1.399, 2.91], [1.978, 2.798, 2.91], [1.978, 4.197, 0.97], [0.0, 0.0, 4.85], [0.0, 1.399, 6.791], [1.978, 2.798, 6.791], [1.978, 4.197, 4.85], [0.0, 5.596, 0.97], [0.0, 6.995, 2.91], [1.978, 8.394, 2.91], [1.978, 9.793, 0.97], [0.0, 5.596, 4.85], [0.0, 6.995, 6.791], [1.978, 8.394, 6.791], [1.978, 9.793, 4.85], [3.957, 0.0, 0.97], [3.957, 1.399, 2.91], [5.935, 2.798, 2.91], [5.935, 4.197, 0.97], [3.957, 0.0, 4.85], [3.957, 1.399, 6.791], [5.935, 2.798, 6.791], [5.935, 4.197, 4.85], [3.957, 5.596, 0.97], [3.957, 6.995, 2.91], [5.935, 8.394, 2.91], [5.935, 9.793, 0.97], [3.957, 5.596, 4.85], [3.957, 6.995, 6.791], [5.935, 8.394, 6.791], [5.935, 9.793, 4.85]]}, "structure_after_relaxing": {"cell_A": [[7.914, 0.0, 0.0], [0.0, 11.192, 0.0], [0.0, 0.0, 7.76]], "symbols": ["Ge", "Ge", "Ge", "Si", "Si", "Si", "Si", "Ge", "Si", "Si", "Si", "Si", "Si", "Si", "Si", "Si", "Ge", "Si", "Si", "Si", "Ge", "Ge", "Si", "Ge", "Si", "Ge", "Si", "Si", "Si", "Si", "Si", "Sn"], "positions_A": [[-0.002, -0.046, 0.937], [-0.004, 1.424, 2.908], [2.005, 2.836, 2.865], [1.972, 4.239, 0.941], [0.112, 0.077, 4.885], [0.021, 1.445, 6.797], [1.947, 2.832, 6.833], [1.975, 4.244, 4.879], [0.015, 5.573, 0.969], [0.017, 6.974, 2.883], [1.943, 8.396, 2.909], [1.974, 9.752, 0.967], [-0.004, 5.64, 4.849], [0.012, 6.977, 6.815], [1.976, 8.374, 6.793], [1.949, 9.785, 4.855], [3.962, -0.052, 0.992], [3.965, 1.44, 2.883], [5.915, 2.808, 2.888], [5.942, 4.209, 0.965], [3.846, 0.067, 4.828], [3.939, 1.465, 6.819], [5.968, 2.804, 6.811], [5.939, 4.221, 4.853], [3.942, 5.553, 0.937], [3.936, 6.979, 2.888], [5.966, 8.293, 2.802], [5.941, 9.733, 0.961], [3.96, 5.62, 4.881], [3.941, 6.981, 6.812], [5.933, 8.269, 6.899], [5.963, 9.779, 4.859]]}}, "superlattice_before_relaxing": {"cell_A": [[7.914, 0.0, 0.0], [0.0, 11.192, 0.0], [0.0, 0.0, 31.572]], "symbols": ["Ge", "Ge", "Ge", "Ge", "Ge", "Ge", "Ge", "Ge", "Ge", "Ge", "Ge", "Ge", "Ge", "Ge", "Ge", "Ge", "Ge", "Ge", "Ge", "Ge", "Ge", "Ge", "Ge", "Ge", "Ge", "Ge", "Ge", "Ge", "Ge", "Ge", "Ge", "Ge", "Ge", "Ge", "Ge", "Ge", "Ge", "Ge", "Ge", "Ge", "Ge", "Ge", "Ge", "Ge", "Ge", "Ge", "Ge", "Ge", "Ge", "Ge", "Ge", "Ge", "Ge", "Ge", "Ge", "Ge", "Ge", "Ge", "Ge", "Ge", "Ge", "Ge", "Ge", "Ge", "Ge", "Ge", "Ge", "Si", "Si", "Si", "Si", "Ge", "Si", "Si", "Si", "Si", "Si", "Si", "Si", "Si", "Ge", "Si", "Si", "Si", "Ge", "Ge", "Si", "Ge", "Si", "Ge", "Si", "Si", "Si", "Si", "Si", "Sn", "Ge", "Ge", "Ge", "Si", "Si", "Si", "Si", "Ge", "Si", "Si", "Si", "Si", "Si", "Si", "Si", "Si", "Ge", "Si", "Si", "Si", "Ge", "Ge", "Si", "Ge", "Si", "Ge", "Si", "Si", "Si", "Si", "Si", "Sn"], "positions_A": [[0.0, 0.005, 1.003], [0.0, 1.394, 3.01], [1.978, 2.803, 3.01], [1.978, 4.192, 1.003], [0.0, 0.005, 5.016], [0.0, 1.394, 7.022], [1.978, 2.803, 7.022], [1.978, 4.192, 5.016], [0.0, 0.005, 9.029], [0.0, 1.394, 11.035], [1.978, 2.803, 11.035], [1.978, 4.192, 9.029], [0.0, 0.005, 13.042], [0.0, 1.394, 15.048], [1.978, 2.803, 15.048], [1.978, 4.192, 13.042], [0.0, 5.601, 1.003], [0.0, 6.99, 3.01], [1.978, 8.399, 3.01], [1.978, 9.788, 1.003], [0.0, 5.601, 5.016], [0.0, 6.99, 7.022], [1.978, 8.399, 7.022], [1.978, 9.788, 5.016], [0.0, 5.601, 9.029], [0.0, 6.99, 11.035], [1.978, 8.399, 11.035], [1.978, 9.788, 9.029], [0.0, 5.601, 13.042], [0.0, 6.99, 15.048], [1.978, 8.399, 15.048], [1.978, 9.788, 13.042], [3.957, 0.005, 1.003], [3.957, 1.394, 3.01], [5.935, 2.803, 3.01], [5.935, 4.192, 1.003], [3.957, 0.005, 5.016], [3.957, 1.394, 7.022], [5.935, 2.803, 7.022], [5.935, 4.192, 5.016], [3.957, 0.005, 9.029], [3.957, 1.394, 11.035], [5.935, 2.803, 11.035], [5.935, 4.192, 9.029], [3.957, 0.005, 13.042], [3.957, 1.394, 15.048], [5.935, 2.803, 15.048], [5.935, 4.192, 13.042], [3.957, 5.601, 1.003], [3.957, 6.99, 3.01], [5.935, 8.399, 3.01], [5.935, 9.788, 1.003], [3.957, 5.601, 5.016], [3.957, 6.99, 7.022], [5.935, 8.399, 7.022], [5.935, 9.788, 5.016], [3.957, 5.601, 9.029], [3.957, 6.99, 11.035], [5.935, 8.399, 11.035], [5.935, 9.788, 9.029], [3.957, 5.601, 13.042], [3.957, 6.99, 15.048], [5.935, 8.399, 15.048], [5.935, 9.788, 13.042], [7.912, 11.146, 16.988], [7.91, 1.424, 18.959], [2.005, 2.836, 18.916], [1.972, 4.239, 16.992], [0.112, 0.077, 20.936], [0.021, 1.445, 22.848], [1.947, 2.832, 22.884], [1.975, 4.244, 20.93], [0.015, 5.573, 17.02], [0.017, 6.974, 18.934], [1.943, 8.396, 18.96], [1.974, 9.752, 17.018], [7.91, 5.64, 20.9], [0.012, 6.977, 22.866], [1.976, 8.374, 22.844], [1.949, 9.785, 20.906], [3.962, 11.14, 17.043], [3.965, 1.44, 18.934], [5.915, 2.808, 18.939], [5.942, 4.209, 17.016], [3.846, 0.067, 20.879], [3.939, 1.465, 22.87], [5.968, 2.804, 22.862], [5.939, 4.221, 20.905], [3.942, 5.553, 16.988], [3.936, 6.979, 18.939], [5.966, 8.293, 18.853], [5.941, 9.733, 17.013], [3.96, 5.62, 20.932], [3.941, 6.981, 22.863], [5.933, 8.269, 22.95], [5.963, 9.779, 20.91], [7.912, 11.146, 24.749], [7.91, 1.424, 26.719], [2.005, 2.836, 26.677], [1.972, 4.239, 24.752], [0.112, 0.077, 28.696], [0.021, 1.445, 30.608], [1.947, 2.832, 30.644], [1.975, 4.244, 28.69], [0.015, 5.573, 24.78], [0.017, 6.974, 26.695], [1.943, 8.396, 26.72], [1.974, 9.752, 24.778], [7.91, 5.64, 28.66], [0.012, 6.977, 30.626], [1.976, 8.374, 30.604], [1.949, 9.785, 28.666], [3.962, 11.14, 24.804], [3.965, 1.44, 26.694], [5.915, 2.808, 26.7], [5.942, 4.209, 24.776], [3.846, 0.067, 28.639], [3.939, 1.465, 30.631], [5.968, 2.804, 30.622], [5.939, 4.221, 28.665], [3.942, 5.553, 24.748], [3.936, 6.979, 26.699], [5.966, 8.293, 26.613], [5.941, 9.733, 24.773], [3.96, 5.62, 28.693], [3.941, 6.981, 30.623], [5.933, 8.269, 30.71], [5.963, 9.779, 28.671]]}, "superlattice_after_relaxing": {"cell_A": [[7.914, 0.0, 0.0], [0.0, 11.192, 0.0], [0.0, 0.0, 31.572]], "symbols": ["Ge", "Ge", "Ge", "Ge", "Ge", "Ge", "Ge", "Ge", "Ge", "Ge", "Ge", "Ge", "Ge", "Ge", "Ge", "Ge", "Ge", "Ge", "Ge", "Ge", "Ge", "Ge", "Ge", "Ge", "Ge", "Ge", "Ge", "Ge", "Ge", "Ge", "Ge", "Ge", "Ge", "Ge", "Ge", "Ge", "Ge", "Ge", "Ge", "Ge", "Ge", "Ge", "Ge", "Ge", "Ge", "Ge", "Ge", "Ge", "Ge", "Ge", "Ge", "Ge", "Ge", "Ge", "Ge", "Ge", "Ge", "Ge", "Ge", "Ge", "Ge", "Ge", "Ge", "Ge", "Ge", "Ge", "Ge", "Si", "Si", "Si", "Si", "Ge", "Si", "Si", "Si", "Si", "Si", "Si", "Si", "Si", "Ge", "Si", "Si", "Si", "Ge", "Ge", "Si", "Ge", "Si", "Ge", "Si", "Si", "Si", "Si", "Si", "Sn", "Ge", "Ge", "Ge", "Si", "Si", "Si", "Si", "Ge", "Si", "Si", "Si", "Si", "Si", "Si", "Si", "Si", "Ge", "Si", "Si", "Si", "Ge", "Ge", "Si", "Ge", "Si", "Ge", "Si", "Si", "Si", "Si", "Si", "Sn"], "positions_A": [[0.002, 0.016, 0.958], [-0.003, 1.378, 2.993], [1.979, 2.788, 3.011], [1.972, 4.182, 1.014], [-0.001, 0.001, 5.009], [0.001, 1.39, 7.018], [1.979, 2.802, 7.024], [1.979, 4.183, 5.013], [0.0, 0.0, 9.026], [0.002, 1.385, 11.035], [1.978, 2.799, 11.037], [1.979, 4.187, 9.032], [-0.0, 0.005, 13.049], [-0.004, 1.389, 15.061], [1.978, 2.808, 15.068], [1.979, 4.18, 13.047], [0.013, 5.613, 0.976], [-0.003, 6.988, 2.998], [1.979, 8.399, 2.985], [1.974, 9.765, 0.95], [0.002, 5.596, 5.006], [0.001, 6.981, 7.021], [1.979, 8.395, 7.018], [1.98, 9.782, 5.003], [0.002, 5.599, 9.036], [0.001, 6.985, 11.048], [1.979, 8.399, 11.052], [1.979, 9.781, 9.034], [0.003, 5.6, 13.062], [-0.005, 6.967, 15.092], [1.982, 8.393, 15.101], [1.979, 9.777, 13.074], [3.956, -0.006, 0.989], [3.961, 1.377, 3.005], [5.936, 2.804, 2.985], [5.944, 4.185, 0.958], [3.96, 0.003, 5.02], [3.957, 1.391, 7.026], [5.936, 2.802, 7.02], [5.936, 4.184, 5.003], [3.958, 0.001, 9.032], [3.956, 1.387, 11.04], [5.937, 2.798, 11.046], [5.937, 4.187, 9.035], [3.958, 0.006, 13.052], [3.961, 1.386, 15.067], [5.936, 2.824, 15.095], [5.936, 4.185, 13.06], [3.945, 5.601, 0.971], [3.961, 6.984, 2.992], [5.937, 8.407, 3.028], [5.941, 9.765, 1.006], [3.957, 5.597, 5.004], [3.957, 6.982, 7.018], [5.936, 8.391, 7.031], [5.935, 9.782, 5.034], [3.956, 5.598, 9.032], [3.957, 6.985, 11.042], [5.936, 8.395, 11.037], [5.936, 9.781, 9.033], [3.955, 5.598, 13.052], [3.963, 6.964, 15.078], [5.933, 8.4, 15.048], [5.936, 9.781, 13.041], [7.91, 11.134, 17.034], [7.912, 1.439, 18.973], [2.005, 2.851, 18.913], [1.978, 4.247, 16.982], [0.113, 0.082, 20.941], [0.02, 1.449, 22.851], [1.947, 2.835, 22.882], [1.974, 4.253, 20.933], [0.006, 5.56, 17.046], [0.019, 6.975, 18.942], [1.942, 8.395, 18.98], [1.979, 9.772, 17.067], [7.908, 5.647, 20.908], [0.01, 6.985, 22.867], [1.975, 8.379, 22.847], [1.946, 9.789, 20.915], [3.963, 11.15, 17.058], [3.961, 1.456, 18.938], [5.914, 2.809, 18.96], [5.935, 4.22, 17.06], [3.844, 0.068, 20.874], [3.94, 1.468, 22.866], [5.968, 2.808, 22.864], [5.938, 4.229, 20.915], [3.952, 5.551, 17.019], [3.932, 6.984, 18.953], [5.965, 8.283, 18.826], [5.936, 9.756, 17.008], [3.96, 5.626, 20.943], [3.941, 6.99, 22.867], [5.933, 8.278, 22.941], [5.964, 9.781, 20.887], [7.911, 11.151, 24.75], [7.907, 1.431, 26.72], [2.005, 2.842, 26.676], [1.972, 4.244, 24.749], [0.114, 0.077, 28.691], [0.025, 1.451, 30.595], [1.948, 2.828, 30.629], [1.974, 4.256, 28.69], [0.014, 5.576, 24.773], [0.016, 6.977, 26.683], [1.941, 8.396, 26.705], [1.973, 9.757, 24.774], [7.908, 5.644, 28.644], [0.016, 7.001, 30.586], [1.974, 8.378, 30.553], [1.947, 9.793, 28.637], [3.961, 11.145, 24.801], [3.965, 1.446, 26.69], [5.913, 2.815, 26.69], [5.941, 4.215, 24.771], [3.845, 0.064, 28.629], [3.936, 1.474, 30.612], [5.968, 2.786, 30.579], [5.938, 4.229, 28.65], [3.942, 5.558, 24.746], [3.936, 6.983, 26.694], [5.967, 8.297, 26.611], [5.94, 9.738, 24.769], [3.962, 5.625, 28.687], [3.937, 7.008, 30.597], [5.936, 8.268, 30.716], [5.965, 9.783, 28.675]]}, "run_times": ["r²SCAN+rVV10 relaxation of a strained layer in VASP, 2 runs (4 to 32 atoms): 127 to 1,595 s each on 16 vCPUs (AMD EPYC, Intel Xeon).", "r²SCAN and HSE06 levels of a strained layer in VASP, 2 runs (4 to 32 atoms): 254 to 1,461 s each on 16 vCPUs (AMD EPYC).", "r²SCAN levels of a strained layer, without and with spin–orbit coupling, in VASP, 2 runs (4 to 32 atoms): 65 to 430 s each on 16 vCPUs (AMD EPYC, Intel Xeon).", "r²SCAN relaxation of the superlattice in VASP (128 atoms): 1,285 s on 60 vCPUs (Intel Xeon)."]}